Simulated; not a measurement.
{"formula": "Hf3Zr3FeAl2", "space_group": "P-62m", "property": "altermagnetism and spin splitting", "method": {"name": "r²SCAN", "program": "dft", "known_error": "Its classing of a given order agreed with a second analysis for all 137 antiferromagnets in our tests, so it is as sure as the calculated order and structure."}, "notes": ["The values leave out spin–orbit coupling.", "The remaining notes are on the crystal's structure and ground state.", "r²SCAN puts the magnetic metals Cr, Fe and Co too low in energy beside many of their compounds, so one that has been made can seem unstable, most of all where that element is among its competing phases.", "r²SCAN can give a metal moments that are too large, or that the real one lacks, and can choose the wrong order."], "structure": {"cell": {"a": 7.917, "c": 3.288}, "sites": [["Hf", "3f", 0.3944, 0, 0], ["Zr", "3g", 0.7466, 0, 0.5], ["Fe", "1a", 0, 0, 0], ["Al", "2d", "1/3", "2/3", 0.5]], "relaxed_in": "r²SCAN", "starting_structure": "a calculated one from the Open Quantum Materials Database"}, "values": {"is_altermagnet": false, "largest_spin_moment_within_a_sphere_μB": 1.44}, "ground_state": {"method": "r²SCAN", "program": "dft", "energy_above_hull_meV_per_atom": 65, "magnetic_order": "antiferromagnetic"}, "notes_on_the_results": {"notes": ["In the calculated order, spins are parallel out to 6.58 Å, and opposed in 2/3 of the Fe–Fe pairs at 7.92 Å and in 2/3 at 8.57 Å. The real crystal's pattern can be another.", "It isn't an altermagnet, since a translation takes one spin's atoms to the other's, which makes the two spins' bands the same at every k-point. None of the orders that were searched is one."]}}